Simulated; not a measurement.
{"formula": "Pd4As3Se5", "space_group": "R3", "property": "plasma frequency and Fermi velocity", "method": {"name": "r²SCAN", "program": "The DFT code and BoltzTraP2 26.3.1", "known_error": "In our tests on 28 metals, its plasma frequencies missed the measured ones by 13% in the median and were mostly too high, most of all in the magnets Fe and FeSn, at 1.7 and 2.6 times the measured."}, "notes": ["BoltzTraP2 interpolated the bands from 1136 irreducible k-points. The sums over the Fermi surface are at 300 K, without spin–orbit coupling. The plasma frequency is Drude's, unscreened. All electrons are taken to have one mean free path λ, which isn't calculated. Correlations that make electrons heavier are left out."], "values": {"plasma_frequency_eV": 2.78, "rms_fermi_velocity_1e5_m_per_s": 3.68, "resistivity_times_mean_free_path_1e-16_ohm_m2": 25.7, "lowest_plasma_frequency_eV": 2.56, "highest_plasma_frequency_eV": 3.18, "resistivity_times_mean_free_path_along_best_axis_1e-16_ohm_m2": 20.5, "resistivity_times_mean_free_path_along_worst_axis_1e-16_ohm_m2": 29.5}, "structure": {"cell": {"a": 8.753, "c": 10.606}, "sites": [["Pd", "3a", 0, 0, 0], ["Pd", "9b", -0.0006, 0.4913, 0.009], ["As", "9b", 0.014, 0.2548, 0.8792], ["Se", "3a", 0, 0, 0.3943], ["Se", "3a", 0, 0, 0.6204], ["Se", "9b", 0.0924, 0.6846, 0.8035]], "relaxed_in": "r²SCAN", "starting_structure": "a calculated one, made by putting other elements into a structure from the Materials Project or the Crystallography Open Database and relaxing it with the learned potential PET-OMat"}, "ground_state": {"method": "r²SCAN", "program": "dft", "energy_above_hull_meV_per_atom": 15, "magnetic_order": "none"}, "notes_on_the_results": {"notes": ["The plasma frequency is 2.56 eV in the ab plane and 3.18 along c, with a root mean square of 2.78. On their own k-mesh, these sums have 0.43 states per eV and atom at the Fermi level.", "The resistivity times λ is 29.5 × 10⁻¹⁶ Ω m² in the ab plane and 20.5 along c, with a harmonic mean of 25.7."]}, "run_times": {"this_property": ["r²SCAN single point with band energies, 7 runs (12 atoms, 196 k-points): from 16 s (bands at 59 k-points) to 1.8 min (bands at 1,136 k-points) on 16 vCPUs (AMD EPYC), summing to 5.4 min.", "BoltzTraP2, band interpolation and Boltzmann transport, 4 runs (12 atoms): from 2 s (4 bands, 59 irreducible k-points) to 7 s (5 bands, 1,136 irreducible k-points) on 4 vCPUs (AMD EPYC), summing to 15 s.", "Together these used 87 vCPU-minutes."]}}